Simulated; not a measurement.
{"formula": "MgZrPt4Zn2", "space_group": "P4/mmm", "property": "optical response and colour of a metal", "method": {"name": "r²SCAN", "program": "dft", "known_error": "In our tests on 21 metals, its reflectance near 633 nm missed the measured one by 4 percentage points in the median, but by 19 to 28 in copper, TiN and AuAl₂, and in an earlier test by 38 in VN."}, "notes": ["The spectrum is that of independent particles, without local fields or spin–orbit coupling. The free electrons' damping isn't calculated, but taken as 0.1 eV. The transitions between bands are smeared by 0.1 eV, and their lifetimes, which would smooth peaks and dips, are left out.", "A reflectance is a flat surface's at normal incidence, and the colour is that of its mirror reflection in daylight. They and ε are means over polarisations. The film is free-standing and has that mean ε, and the sunlight is AM1.5G. The sphere is far smaller than the wavelength, and a value for a range is a mean over photon energy.", "The lowest plasmon is taken as the first energy at which ε₁ rises through zero with an ε₂ under 2, or under 5 if that zero is sharp. The strongest peak of energy loss can lie far higher. Over 8 eV ε₁ often grazes zero, so the plasmon can be many eV wide, and another zero could have counted. Its energy hasn't been tested against measurement."], "structure": {"cell": {"a": 4.651, "c": 5.804}, "sites": [["Mg", "1a", 0, 0, 0], ["Zr", "1d", 0.5, 0.5, 0.5], ["Pt", "4i", 0, 0.5, 0.2428], ["Zn", "1b", 0, 0, 0.5], ["Zn", "1c", 0.5, 0.5, 0]], "relaxed_in": "r²SCAN", "starting_structure": "a calculated one from the Open Quantum Materials Database"}, "values": {"unscreened_plasma_energy_of_free_electrons_eV": 5.54, "least_unscreened_plasma_energy_over_polarisations_eV": 2.71, "polarisation_of_plasmon_and_onset": "across c", "lowest_plasmon_eV": 12.87, "interband_onset_eV": null, "reflectance_percent": {"450 nm": 49, "550 nm": 50, "633 nm": 54, "650 nm": 55}, "permittivity_at_633_nm": {"ε1": -1.7, "ε2": 17}, "interband_ε2": {"0.5 eV": 46, "0.75 eV": 44, "1 eV": 23, "1.25 eV": 20, "1.5 eV": 22, "2 eV": 16, "3 eV": 16, "5 eV": 8.5}, "plasmonic_quality_−ε1/ε2_at_633_nm": 0.1, "colour_CIELAB": {"L*": 76, "a*": 0, "b*": 1, "C*": 1}, "sunlight_absorbed_by_an_opaque_piece_percent": 40, "daylight_through_a_10_nm_film_percent": 27, "width_of_hyperbolic_range_eV": 0.0, "absorption_of_a_small_sphere_in_water_um2_per_um3": {"400 to 700 nm": 16, "700 to 1350 nm": 5.7}, "mean_interband_ε2_from_800_to_2500_nm": 29}, "ground_state": {"method": "r²SCAN", "program": "dft", "energy_above_hull_meV_per_atom": 38, "magnetic_order": "none"}, "notes_on_the_results": {"notes": ["The free electrons' plasma energy is 5.54 eV (6.5 across c and 2.7 along c). The plasmon is given for light polarised across c, where the crystal conducts best. That polarisation's ε₁ first rises through zero at 2.12 eV, but with an ε₂ of 15 that is too damped to count as a plasmon. The lowest zero that is sharp, or has little loss, is the plasmon at 12.87 eV.", "For light polarised across c, the ε₂ of the transitions between bands is already over 1 at 0.3 eV, the lowest energy that is looked at, so no onset is given. A clear window, in which it stays under 1 just above the plasmon, is looked for only where the plasmon lies under 5 eV.", "At 633 nm, by axis, ε is −4.1 + 14i across c and 3.0 + 21i along c. Depending on the polarisation, it reflects 55% across c and 53% along c, a contrast of 2 points.", "The absorption of a small sphere of it in water has no strong, clear peak between 0.5 and 5 eV, but rises to 58 μm² per μm³ by 5 eV. The sphere's plasmon needs ε₁ near −3.5 and a small ε₂.", "From 1.25 eV to 2.11 eV, ε₁ is negative for one polarisation and positive for another, and that is the widest of several such stretches. But to count as hyperbolic it has to be larger in size than ε₂ in both, and no such range is 0.05 eV wide. Within that stretch it comes nearest at 1.44 eV, where ε is −8.7 + 22i across c and 8.1 + 25i along c."]}, "run_times": {"this_property": ["r²SCAN single point with independent-particle optics (8 atoms, 490 k-points, 245-point k-mesh for the optics, 126 bands, k·p interpolation between the k-points): 67 s on 4 vCPUs (AMD EPYC)."]}}